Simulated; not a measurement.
{"series": "The ions of OsO2Fₙ, in the gas", "what_changes": "the number of F ligands, n", "about": "These values are gathered from the members' own records, and the series may have further members that aren't given here. A pair of members is compared in the methods that have both. The methods disagree on it if two put it in opposite orders, each by more than any stated margin, and it's otherwise too close to tell if one is within that margin. Signs are counted likewise. A percentage is null where the mean size is within the margin. Agreement between methods doesn't show that they're right.", "quantities": [{"quantity": "the vertical ionisation energy, in eV", "methods_and_checks": ["Single points in PySCF, in a triple-zeta basis with diffuse functions (quadruple zeta for CCSD(T)), on ωB97X-D3(BJ) structures, with a shared spin–orbit shift and, unless the value is vertical, zero-point energy. A member may never have been made. The check that follows covers only the members that are marked as within it. On 24 measured vertical ionisation energies of transition metals' compounds (d⁰ and d¹⁰ halides and oxides, metallocenes and two carbonyls), ωB97M-V is off by a mean of 0.22 eV (2.3%), which passes the limit of 5% that was set beforehand, as do its trends."], "members": [{"member": "OsO2", "note": "It's within the check.", "ωB97M-V": 10.43, "PBE0-D3(BJ)": 10.29, "r²SCAN-D4": 10.2, "B2GP-PLYP-D3(BJ)": 10.05, "CCSD(T)": 10.16}, {"member": "OsO2F", "note": "In ωB97M-V, OsO2F⁺ at the neutral's structure is a mixture of spins (⟨S²⟩ is 0.19, against 0.00 for a pure singlet), and no energy is corrected for that.", "ωB97M-V": 10.6, "PBE0-D3(BJ)": 10.54, "r²SCAN-D4": 10.3, "B2GP-PLYP-D3(BJ)": 10.29, "CCSD(T)": 10.32}, {"member": "OsO2F2", "ωB97M-V": 11.06, "PBE0-D3(BJ)": 10.82, "r²SCAN-D4": 10.43, "B2GP-PLYP-D3(BJ)": 10.66, "CCSD(T)": 10.76}], "agreement": {"margin": 0.05, "all methods": {"on_each_member's_sign": {"agree": 3, "disagree": 0}, "on_each_pair's_order": {"agree": 3, "disagree": 0}}, "PBE0-D3(BJ) against ωB97M-V": {"on_each_member's_sign": {"agree": 3, "disagree": 0}, "on_each_pair's_order": {"agree": 3, "disagree": 0}, "mean_difference": -0.147, "mean_absolute_difference_as_percent_of_the_mean_size": 1.4, "mean_absolute_difference_in_changes_between_members_as_percent_of_their_mean_size": 28.6}, "r²SCAN-D4 against ωB97M-V": {"on_each_member's_sign": {"agree": 3, "disagree": 0}, "on_each_pair's_order": {"agree": 3, "disagree": 0}, "mean_difference": -0.387, "mean_absolute_difference_as_percent_of_the_mean_size": 3.6, "mean_absolute_difference_in_changes_between_members_as_percent_of_their_mean_size": 63.5}, "B2GP-PLYP-D3(BJ) against ωB97M-V": {"on_each_member's_sign": {"agree": 3, "disagree": 0}, "on_each_pair's_order": {"agree": 3, "disagree": 0}, "mean_difference": -0.363, "mean_absolute_difference_as_percent_of_the_mean_size": 3.4, "mean_absolute_difference_in_changes_between_members_as_percent_of_their_mean_size": 14.3}, "CCSD(T) against ωB97M-V": {"on_each_member's_sign": {"agree": 3, "disagree": 0}, "on_each_pair's_order": {"agree": 3, "disagree": 0}, "mean_difference": -0.283, "mean_absolute_difference_as_percent_of_the_mean_size": 2.6, "mean_absolute_difference_in_changes_between_members_as_percent_of_their_mean_size": 4.8}}}, {"quantity": "the adiabatic ionisation energy, in eV", "methods_and_checks": ["Single points in PySCF, in a triple-zeta basis with diffuse functions (quadruple zeta for CCSD(T)), on ωB97X-D3(BJ) structures, with a shared spin–orbit shift and, unless the value is vertical, zero-point energy. A member may never have been made. Each ion has the lowest form that any start reached. Other isomers weren't searched for, and may lie lower. The check that follows covers only the members that are marked as within it. On 23 measured adiabatic ionisation energies of transition metals' compounds (small oxides, carbonyls, Cp compounds and three monofluorides), ωB97M-V is off by a mean of 0.22 eV (2.9%), which passes the limit of 5% that was set beforehand, as do its trends."], "members": [{"member": "OsO2", "note": "In ωB97M-V, OsO2⁺ is a mixture of spins (⟨S²⟩ is 0.90, against 0.75 for a pure doublet), and no energy is corrected for that.", "ωB97M-V": 9.99, "PBE0-D3(BJ)": 9.95, "r²SCAN-D4": 9.84, "B2GP-PLYP-D3(BJ)": 9.78, "CCSD(T)": 9.85}, {"member": "OsO2F", "ωB97M-V": 10.31, "PBE0-D3(BJ)": 10.28, "r²SCAN-D4": 10.15, "B2GP-PLYP-D3(BJ)": 10.02, "CCSD(T)": 10.11}, {"member": "OsO2F2", "ωB97M-V": 10.61, "PBE0-D3(BJ)": 10.38, "r²SCAN-D4": 10.1, "B2GP-PLYP-D3(BJ)": 10.29, "CCSD(T)": 10.46}], "agreement": {"margin": 0.05, "all methods": {"on_each_member's_sign": {"agree": 3, "disagree": 0}, "on_each_pair's_order": {"agree": 2, "disagree": 0, "too_close_to_tell": 1}}, "PBE0-D3(BJ) against ωB97M-V": {"on_each_member's_sign": {"agree": 3, "disagree": 0}, "on_each_pair's_order": {"agree": 3, "disagree": 0}, "mean_difference": -0.1, "mean_absolute_difference_as_percent_of_the_mean_size": 1.0, "mean_absolute_difference_in_changes_between_members_as_percent_of_their_mean_size": 32.3}, "r²SCAN-D4 against ωB97M-V": {"on_each_member's_sign": {"agree": 3, "disagree": 0}, "on_each_pair's_order": {"agree": 2, "disagree": 0, "too_close_to_tell": 1}, "mean_difference": -0.273, "mean_absolute_difference_as_percent_of_the_mean_size": 2.7, "mean_absolute_difference_in_changes_between_members_as_percent_of_their_mean_size": 58.1}, "B2GP-PLYP-D3(BJ) against ωB97M-V": {"on_each_member's_sign": {"agree": 3, "disagree": 0}, "on_each_pair's_order": {"agree": 3, "disagree": 0}, "mean_difference": -0.273, "mean_absolute_difference_as_percent_of_the_mean_size": 2.7, "mean_absolute_difference_in_changes_between_members_as_percent_of_their_mean_size": 17.7}, "CCSD(T) against ωB97M-V": {"on_each_member's_sign": {"agree": 3, "disagree": 0}, "on_each_pair's_order": {"agree": 3, "disagree": 0}, "mean_difference": -0.163, "mean_absolute_difference_as_percent_of_the_mean_size": 1.6, "mean_absolute_difference_in_changes_between_members_as_percent_of_their_mean_size": 9.7}}}, {"quantity": "the adiabatic electron affinity, in eV", "methods_and_checks": ["Single points in PySCF, in a triple-zeta basis with diffuse functions (quadruple zeta for CCSD(T)), on ωB97X-D3(BJ) structures, with a shared spin–orbit shift and, unless the value is vertical, zero-point energy. A member may never have been made. Each ion has the lowest form that any start reached. Other isomers weren't searched for, and may lie lower. The check that follows covers only the members that are marked as within it. On 36 measured adiabatic electron affinities of transition metals' compounds (mostly oxides and carbonyls, with only two halides), ωB97M-V is off by a mean of 0.20 eV (9.8%), which passes the limit of 12% that was set beforehand, as do its trends."], "members": [{"member": "OsO2", "ωB97M-V": 2.98, "PBE0-D3(BJ)": 2.8, "r²SCAN-D4": 2.69, "B2GP-PLYP-D3(BJ)": 2.82, "CCSD(T)": 2.91}, {"member": "OsO2F", "ωB97M-V": 2.64, "PBE0-D3(BJ)": 2.48, "r²SCAN-D4": 2.29, "B2GP-PLYP-D3(BJ)": 2.45, "CCSD(T)": 2.6}, {"member": "OsO2F2", "ωB97M-V": 3.03, "PBE0-D3(BJ)": 2.95, "r²SCAN-D4": 2.95, "B2GP-PLYP-D3(BJ)": 2.9, "CCSD(T)": 3.07}], "agreement": {"margin": 0.05, "all methods": {"on_each_member's_sign": {"agree": 3, "disagree": 0}, "on_each_pair's_order": {"agree": 2, "disagree": 0, "too_close_to_tell": 1}}, "PBE0-D3(BJ) against ωB97M-V": {"on_each_member's_sign": {"agree": 3, "disagree": 0}, "on_each_pair's_order": {"agree": 2, "disagree": 0, "too_close_to_tell": 1}, "mean_difference": -0.14, "mean_absolute_difference_as_percent_of_the_mean_size": 4.9, "mean_absolute_difference_in_changes_between_members_as_percent_of_their_mean_size": 25.6}, "r²SCAN-D4 against ωB97M-V": {"on_each_member's_sign": {"agree": 3, "disagree": 0}, "on_each_pair's_order": {"agree": 2, "disagree": 0, "too_close_to_tell": 1}, "mean_difference": -0.24, "mean_absolute_difference_as_percent_of_the_mean_size": 8.3, "mean_absolute_difference_in_changes_between_members_as_percent_of_their_mean_size": 69.2}, "B2GP-PLYP-D3(BJ) against ωB97M-V": {"on_each_member's_sign": {"agree": 3, "disagree": 0}, "on_each_pair's_order": {"agree": 2, "disagree": 0, "too_close_to_tell": 1}, "mean_difference": -0.16, "mean_absolute_difference_as_percent_of_the_mean_size": 5.5, "mean_absolute_difference_in_changes_between_members_as_percent_of_their_mean_size": 15.4}, "CCSD(T) against ωB97M-V": {"on_each_member's_sign": {"agree": 3, "disagree": 0}, "on_each_pair's_order": {"agree": 2, "disagree": 0, "too_close_to_tell": 1}, "mean_difference": -0.0233, "mean_absolute_difference_as_percent_of_the_mean_size": 1.7, "mean_absolute_difference_in_changes_between_members_as_percent_of_their_mean_size": 28.2}}}, {"quantity": "the peak of the total cross section for ionisation by electrons, in Å²", "methods_and_checks": ["The binary-encounter-Bethe (BEB) model, on PySCF's Hartree–Fock orbitals with its threshold moved to DFT's ionisation energy, or on G₀W₀'s levels from ωB97X-D3(BJ). Both have core potentials beyond Ne. On 1 measured peak cross section of a transition metal's compound, BEB on Hartree–Fock's levels is off by 0.30 Å² (2.0%), but that is too few to judge."], "members": [{"member": "OsO2", "BEB on Hartree–Fock's levels": 7.08, "BEB on G₀W₀'s levels": 8.32}, {"member": "OsO2F", "BEB on Hartree–Fock's levels": 7.32, "BEB on G₀W₀'s levels": 8.85}, {"member": "OsO2F2", "BEB on Hartree–Fock's levels": 7.99, "BEB on G₀W₀'s levels": 9.74}], "agreement": {"BEB on G₀W₀'s levels against BEB on Hartree–Fock's levels": {"on_each_member's_sign": {"agree": 3, "disagree": 0}, "on_each_pair's_order": {"agree": 3, "disagree": 0}, "mean_difference": 1.51, "mean_absolute_difference_as_percent_of_the_mean_size": 20.2, "mean_absolute_difference_in_changes_between_members_as_percent_of_their_mean_size": 56.0}}}, {"quantity": "the mean static electronic polarisability, in Å³", "methods_and_checks": ["ωB97M-V without its VV10 term, in PySCF, with all electrons in x2c-TZVPPall and diffuse functions. The polarisability is the electronic part alone, from the dipole in small static fields. The check that follows covers only the members that are marked as within it. On 16 measured polarisabilities (of hydrides, halides, three metallocenes and OsO4), ωB97M-V is off by a mean of 0.31 Å³ (3.6%), which passes the limit of 6% that was set beforehand, as do its trends."], "members": [{"member": "OsO2", "ωB97M-V": 6.55}, {"member": "OsO2F", "ωB97M-V": 6.25}, {"member": "OsO2F2", "ωB97M-V": 6.46}]}]}